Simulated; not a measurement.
{"formula": "YbZn2Sb2", "space_group": "P-3m1", "property": "Mössbauer parameters", "of": {"nucleus": "121Sb"}, "method": {"name": "r²SCAN+rVV10", "program": "dft", "known_error": "In our tests its isomer shifts missed 16 measured ones by 0.5 mm/s on average, and its quadrupole couplings missed 83 measured ones of various elements, three of them Sb's, by 10% in the median."}, "notes": ["The parameters are for atoms at rest. Velocities are for the γ ray of 37.13 keV. The coupling is eQVzz, for the ground level's tabulated quadrupole moment Q of −543 mb (Stone, IAEA, INDC(NDS)-0833, 2021).", "The isomer shift is against InSb, from the density at the nucleus by a straight line that is fitted to the measured shifts of 16 sites. In our tests that line put InSb itself at +0.47 mm/s, and not at zero. How well it ranks similar crystals hasn't been tested.", "Spin–orbit coupling is left out, which can move the gradients at and beside Yb and Sb. In our tests it moved some heavy elements' by next to nothing, and Bi's in Bi₂Se₃ by over half.", "The remaining notes are on the crystal's structure and ground state.", "r²SCAN binds trivalent Yb too weakly, by about 0.6 eV for each Yb atom beyond its usual error, and divalent YbCl₂ by 0.4, in our tests against measurement."], "caution": "The crystal's structure or ground state is in some doubt; see the notes after the results.", "values": {"sites": {"Sb": {"isomer_shift_mm_per_s": 1.46, "quadrupole_coupling_mm_per_s": 1.89, "Vzz_1e21_V_per_m2": -4.32, "asymmetry": 0, "Vzz_axis": "along c (towards a neighbouring Zn)"}}}, "structure": {"cell": {"a": 4.439, "c": 7.192}, "sites": [["Yb", "1a", 0, 0, 0], ["Zn", "2d", "1/3", "2/3", 0.363], ["Sb", "2d", "1/3", "2/3", 0.7459]], "relaxed_in": "r²SCAN+rVV10", "starting_structure": "a calculated one from the Materials Project"}, "ground_state": {"method": "r²SCAN+rVV10", "program": "dft", "energy_above_hull_meV_per_atom": 0, "magnetic_order": "none"}, "notes_on_the_results": {"notes": ["By Löwdin's projections, Sb's valence shell holds 1.57 s and 4.32 p electrons, of which the p orbital along the axis of Vzz holds 1.48 electrons, and the two across it 1.42 each on average. These counts move charge from anions to cations, so they compare only between sites with like neighbours, and to about 0.03 electron. In our tests an imbalance of under 0.2 electron followed the gradient poorly. In a few test crystals an s electron was worth about −19 mm/s of shift, and a p electron +1.", "The remaining notes are on the crystal's structure and ground state.", "r²SCAN puts ytterbium's filled 4f states too high, which often closes a gap. In that functional the crystal's electrons nearly fill whole bands, so the real one may well be a semiconductor.", "Spin–orbit coupling takes the ground state's density of states at the Fermi level from 0.23 to 1.01 per eV per atom. So large a change may come from a sharp peak, and is then unreliable."]}, "run_times": {"this_property": ["r²SCAN+rVV10 single point with electric field gradients (5 atoms, 3,600 k-points): 21 s on 16 vCPUs (AMD EPYC).", "r²SCAN+rVV10 single point with electric field gradients (5 atoms, 1,764 k-points): 30 s on 4 vCPUs (AMD EPYC).", "r²SCAN+rVV10 single point (5 atoms, 847 k-points): 22 s on 4 vCPUs (AMD EPYC).", "Together these used 9.1 vCPU-minutes."]}}